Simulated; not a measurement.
{"formula": "Mg2ZrPt", "space_group": "F-43m", "property": "Bader charges", "method": {"name": "r²SCAN, with Bader's analysis of the density", "program": "our DFT code", "known_error": "In our tests on over 100 crystals, our DFT code's and VASP's mean charges of an element differed by 0.01 e in the median, and by about 0.3 e at most, in perchlorates, where our DFT code's match a calculation with all the electrons."}, "notes": ["Sites are numbered by element in the order of the structure's list, and are given only where an element's atoms differ by 0.05 e or more.", "A Bader charge is not an oxidation state: in a salt it's usually smaller, and in an alloy it also counts how the atoms share the space.", "Our own script averages the atoms' charges, and gives any maximum of the density on a bond between two like atoms of a non-metal or metalloid to those atoms.", "The values leave out spin–orbit coupling.", "The remaining notes are on the crystal's structure and ground state.", "The ground state's two gaps alone don't show whether spin–orbit coupling has inverted the bands.", "In an intermetallic compound, boride, carbide or silicide of a transition metal, the gap in r²SCAN can be too wide as well as too narrow."], "values": {"mean_charges_e": {"Mg": 1.47, "Zr": 1.18, "Pt": -4.12}, "charges_of_unlike_sites_e": {"Mg1": 1.55, "Mg2": 1.38}, "mean_basin_volumes_Å3": {"Mg": 6.4, "Zr": 17.0, "Pt": 42.5}}, "structure": {"cell": {"a": 6.61}, "sites": [["Mg", "4a", 0, 0, 0], ["Mg", "4c", 0.25, 0.25, 0.25], ["Zr", "4b", 0.5, 0.5, 0.5], ["Pt", "4d", 0.75, 0.75, 0.75]], "relaxed_in": "r²SCAN", "starting_structure": "a calculated one from the Open Quantum Materials Database"}, "ground_state": {"method": "r²SCAN", "program": "our DFT code", "energy_above_hull_meV_per_atom": 30, "magnetic_order": "none"}, "run_times": {"this_property": ["Our DFT code, r²SCAN single point with Bader charges (4 atoms, 8×8×8 k-mesh): 7 s on 4 vCPUs (AMD EPYC)."]}}